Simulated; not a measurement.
{"formula": "Cs2PbPuO6", "space_group": "C2/m", "property": "effective masses", "method": {"name": "r²SCAN without spin–orbit coupling or phonons, as the bare bands' conductivity masses, averaged over each edge's carriers at 300 K", "program": "The DFT code and BoltzTraP2 26.3.1"}, "notes": ["A carrier's mass is the harmonic mean over directions.", "The distance to the next band is the least at one k-point, among the states within 0.1 eV of the edge.", "A density-of-states mass is that of one band with both spins which would hold as many carriers.", "The moments are held in their order, which a real crystal may have lost at 300 K. Another order, even of nearly the same energy, can halve or double a heavy mass.", "Values are capped at 50 mₑ. A heavier mass is only rough, and the interpolation's noise can make it far too light.", "In reality an actinide's 5f bands are much changed by spin–orbit coupling and by correlation, which are left out, so the figures for any edge that is made of them are only a rough guide.", "Coordinates of k are in the reciprocal axes of the conventional cell.", "The remaining notes are on the crystal's structure and ground state.", "A partly filled 5f shell has several states in r²SCAN, and a calculation can end in one that is up to 0.1 eV per atom above the lowest, with another gap and another ranking of the magnetic orders. An order of the 5f electrons can distort a crystal far more here than it really does: in our tests it strained a cubic one by 3.5%.", "r²SCAN puts the filled 5f levels of plutonium too high and the empty ones too low, so the real gap may be much wider than r²SCAN's, as it was by 1.5 to 2 eV in our tests of three dioxides.", "With spin–orbit coupling a gap in r²SCAN is usually too narrow, so it needn't be nearer the real one than the gap without.", "r²SCAN can choose the wrong magnetic order, or give one to a crystal that really has none."], "caution": "Some of these results are doubtful; see the notes after them.", "structure": {"cell": {"a": 20.999, "b": 6.295, "c": 10.858, "beta": 100.23}, "sites": [["Cs", "4i", 0.0607, 0, 0.6873], ["Cs", "4i", 0.1889, 0, 0.0635], ["Cs", "4i", 0.3105, 0, 0.4412], ["Cs", "4i", 0.4342, 0, 0.8152], ["Pb", "2a", 0, 0, 0], ["Pb", "2d", 0, 0.5, 0.5], ["Pb", "4i", 0.2401, 0, 0.7454], ["Pu", "4i", 0.1193, 0, 0.3749], ["Pu", "4i", 0.3813, 0, 0.1328], ["O", "4i", 0.0586, 0, 0.1721], ["O", "4i", 0.1783, 0, 0.5506], ["O", "4i", 0.3243, 0, 0.9692], ["O", "4i", 0.4426, 0, 0.3255], ["O", "8j", 0.0644, 0.2739, 0.9257], ["O", "8j", 0.0651, 0.2251, 0.4303], ["O", "8j", 0.1735, 0.211, 0.3227], ["O", "8j", 0.1739, 0.2798, 0.8111]], "relaxed_in": "r²SCAN", "starting_structure": "a calculated one from the Alexandria database"}, "values": {"electron_mass_mₑ": 29, "electron_masses_by_direction_mₑ": {"along b": 15, "at 25° from the normal to the ab plane": 36, "along [10−1]": "over 50"}, "electron_density_of_states_mass_mₑ": 7.0, "effective_density_of_conduction_states_at_300_K_per_cm3": 4.7e+20, "conduction_bottom_at": "zone-boundary point k = (0.5, 0.5, −0.5)", "distance_to_the_next_conduction_band_of_its_spin_eV": 0.37, "distance_to_the_conduction_bottom_of_the_other_spin_eV": 0.15, "hole_mass_mₑ": 12, "hole_masses_by_direction_mₑ": {"along b": 8.7, "at 3° from c": 11, "at 3° from the normal to the bc plane": 24}, "hole_density_of_states_mass_mₑ": 10, "effective_density_of_valence_states_at_300_K_per_cm3": 8.1e+20, "valence_top_at": "near k = (0.75, 0.2, −0.25)", "distance_to_the_next_valence_band_of_its_spin_eV": 0.0, "distance_to_the_valence_top_of_the_other_spin_eV": 0.02}, "ground_state": {"method": "r²SCAN", "program": "dft", "energy_above_hull_meV_per_atom": 71, "magnetic_order": "ferrimagnetic"}, "notes_on_the_results": {"notes": ["Electrons, whose edge lies at the zone-boundary point k = (0.5, 0.5, −0.5): 14.6 mₑ along b, 36.1 at 25° from the normal to the ab plane and 130 along [10−1], with a harmonic mean of 28.7. Their density-of-states mass, that of one band with both spins which would hold as many carriers as all their valleys do, is 7.02 mₑ. At the edge's own wavevector, the next band of its spin lies 0.41 eV higher. Among the states within 0.1 eV of the edge, that vertical distance falls to about 0.37 eV. The other spin's edge lies about 0.15 eV higher.", "HSE06 puts the valence top at Γ, so the holes' masses may differ from these.", "The remaining notes are on the crystal's structure and ground state.", "The crystal's relaxation began in space group Fm-3m with 10 atoms in the primitive cell, and didn't keep that symmetry.", "The ground state's moments on plutonium are the spins alone, without the orbital moments that spin–orbit coupling brings. The real moments on plutonium, and their order, may be quite different, or they may vanish.", "Against the structure on which the magnetic orders were first compared, the lowest one's relaxation shifts atoms by up to 0.37 Å.", "The ground state's band edges weren't searched for again with spin–orbit coupling, so its gap with that may be too wide."], "on_the_method": {"known_error": "We have no test on magnets or on bands as narrow as its electrons' and holes', whose masses depend strongly on the functional, and whose real carriers often hop as small polarons."}}, "run_times": {"this_property": ["r²SCAN single point with band energies, 8 runs (40 atoms, 72 k-points, spin-polarised): from 2.5 min (bands at 28 k-points) to 28 min (bands at 160 k-points) on 16 vCPUs (Intel Xeon), summing to 99 min.", "BoltzTraP2, band interpolation and Boltzmann transport (40 atoms, 21 bands, 448 irreducible k-points): 5 s on 4 vCPUs (AMD EPYC).", "Together these used 26 vCPU-hours."]}}